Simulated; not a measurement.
{"step": "Ir(Cp)* + O* → Ir(cyclo[CCHCHCHCH])* + OH*", "abbreviations": {"Cp": "cyclopentadienyl, C5H5"}, "face": "Ir(111)", "about": "Part of a network of reactions for the thermal atomic layer deposition of Ir on itself. The slab was cut from the crystal at rev-vdW-DF2's lattice (a = 3.859 Å), and is 11.1 Å thick, with its lowest 67% of atoms held. In rev-vdW-DF2's tests of this slab with Cl, CO and an adatom, a finer k-mesh than the energies' moved an energy of adsorption by up to 0.02 eV (1.0%), a wider cell (where the site was the same) by 0.05 eV (2.3%), and more held layers by 0.06 eV (2.9%), where the percentages are of those energies' mean size.", "method": "Plane-wave PAW DFT in our DFT code. rev-vdW-DF2 made the structures and vibrations, from starts that learned potentials proposed, and r²SCAN+rVV10, optB88-vdW and RPBE are single points on those structures. optB88-vdW is close kin to rev-vdW-DF2, so their agreement shows little, and RPBE has no dispersion, so it binds large fragments too weakly. A star marks what is adsorbed. Each fragment is alone in its cell on a clean face, where a film that grows is crowded and rough. Energies are electronic, with no zero-point energy unless they say so. The slab is Ir96, with its lowest 64 atoms held, in a cell of 1.03 nm² by 30 Å, with a dipole correction. Its k-mesh is 2×2 shifted for structures and 3×3 shifted for energies, which are extrapolated from a Gaussian smearing of 0.2 eV. Each energy had a search for lower electronic states. rev-vdW-DF2's also tested for a magnet, and the other methods have spin only where it found one. Wavenumbers are with the slab held still, so by the reduced mass the stretch of a bond to one of its atoms is too low, by up to about half where that atom is much the lighter. Reactants and products are each at their lowest found, and apart, from runs that aren't among those timed here. Atoms count as bonded within 1.22 times the sum of their covalent radii plus 0.1 Å, and hollows of different stacking aren't told apart.", "search": "The learned potential PET-MAD began 18 scans and 40 guesses with the bonds half made, and refined the lowest, which it also tried at 24 other places. Another learned potential climbed from 32 copies of the lowest tops. DFT tried 4 of the lowest paths, and a lower one may exist. Moves between sites and conformers are taken to be faster than the step. One calculator jumped between all these structures, which is the likely cause of any warning on its trajectory's energy.", "known_errors": ["Against 15 barriers of small molecules on Ru, Rh, Ir and NiAl, derived from measurements (three are those of functionals that match molecular beams, one of them RPBE), the mean absolute error was 0.41 eV (46% of the mean size) in rev-vdW-DF2, 0.50 (55%) in r²SCAN+rVV10, 0.35 (39%) in optB88-vdW and 0.16 (18%) in RPBE. On average rev-vdW-DF2 put the 7 from the gas 0.56 eV (77%) too low, the 5 splittings on the surface 0.29 eV (31%) too low and the 3 recombinations 0.28 eV (22%) too high. In rev-vdW-DF2, 29 differences between them of over 0.2 eV (0.87 on average) were 58% off, and 86% had the right sign. So rev-vdW-DF2 missed our pass mark (0.2 eV and 25%, with differences under 50% off and 85% right in sign). RPBE met it. Trends between faces are barely tested. No measured case had a halogen, a precursor or a large ligand, or was on Mo or a silicide.", "In all 26 whole reactions that were checked against tabulated enthalpies (of metal halides, carbonyls and RuO₄), all four methods put the way from the gaseous precursor to the film too far uphill, by a mean 1.6 to 1.9 eV a molecule (47% to 57% of the mean size). Their spread doesn't show this error, and how it's shared among the steps is unknown.", "A random 162 steps were searched again on PET-MAD alone, about three times as hard and from another seed. In rev-vdW-DF2 its top was over 0.1 eV lower (about 14% of a typical barrier) in 24, and that much higher in 11. Only 10 of the lower ones were converged saddles that lead to the products, and those were at most 0.5 eV lower.", "As a test of the program alone, VASP made r²SCAN+rVV10 single points on the same structures for 1099 steps of smaller fragments without spin. Its barriers differed from our DFT code's by a mean 0.004 eV (0.6% of their mean size), and by at most 0.03."], "outcome": "The top is a saddle that was converged on DFT's forces, with a negative curvature along its mode. DFT relaxations from its two sides gave the structures before and after it. Those could stop at 0.05 eV/Å, so either may be a shelf and no true minimum.", "top_above_the_reactants_eV": {"rev-vdW-DF2": 1.89, "r²SCAN+rVV10": 1.95, "optB88-vdW": 1.97, "RPBE": 2.14, "range": "0.25 eV, 13% of their mean size (0.08 eV without RPBE)"}, "reaction_energy_eV": {"rev-vdW-DF2": 0.88, "r²SCAN+rVV10": 0.84, "optB88-vdW": 1.0, "RPBE": 1.6, "range": "0.76 eV, 70% of their mean size (0.16 eV without RPBE)", "signs": "agree"}, "rates": {"about": "By transition-state theory, at kT/h over the highest in free energy of the top and the two sides, with no tunnelling, diffusion or count of equivalent paths. Where two fragments meet, a constant is per site, and is to be multiplied by both coverages. The adsorbate's atoms vibrate harmonically on a rigid slab, with imaginary modes and those under 50 cm⁻¹ raised to that, which understates the entropy of what is loosely bound.", "°C": [200, 300, 400], "forward": {"rev-vdW-DF2_zero_point_change_to_the_top_eV": -0.17, "rev-vdW-DF2_prefactor_over_the_top_at_300_°C_per_s": "1.6e+12", "log10_rate_constant_per_s": {"rev-vdW-DF2": [-6.2, -3.0, -0.7], "r²SCAN+rVV10": [-6.8, -3.4, -1.1], "optB88-vdW": [-7.0, -3.6, -1.2], "RPBE": [-8.9, -5.2, -2.5], "range": [2.7, 2.2, 1.8], "range_without_RPBE": [0.8, 0.6, 0.5]}}, "backward": {"rev-vdW-DF2_zero_point_change_to_the_top_eV": -0.13, "rev-vdW-DF2_prefactor_over_the_top_at_300_°C_per_s": "3.8e+13", "log10_rate_constant_per_s": {"rev-vdW-DF2": [4.0, 5.8, 7.0], "r²SCAN+rVV10": [3.1, 5.0, 6.3], "optB88-vdW": [4.6, 6.2, 7.3], "RPBE": [9.1, 9.9, 10.5], "range": [6.0, 4.9, 4.2], "range_without_RPBE": [1.5, 1.2, 1.0]}}}, "in_rev-vdW-DF2": {"apart": {"Ir(Cp)*": "Ir to 3 Ir", "O*": "O to 3 Ir", "Ir(cyclo[CCHCHCHCH])*": "Ir to 3 Ir; C to 1 Ir (×5)", "OH*": "O to 2 Ir"}, "along_the_path": {"before": {"eV_against_the_top_on_the_structures_mesh": -1.79, "parting_C10–H11_Å": 1.09, "forming_H11–O12_Å": 3.21, "bonded": "Ir to 3 Ir; O to 3 Ir"}, "top": {"eV_against_the_top_on_the_structures_mesh": 0.0, "parting_C10–H11_Å": 1.42, "forming_H11–O12_Å": 1.19, "bonded": "Ir to 3 Ir; C to 1 Ir; O to 2 Ir"}, "after": {"eV_against_the_top_on_the_structures_mesh": -0.77, "parting_C10–H11_Å": 2.41, "forming_H11–O12_Å": 0.98, "bonded": "Ir to 3 Ir; C to 1 Ir; O to 2 Ir"}}, "at_the_top": {"bonds_to_the_slab_Å": {"Ir1–Ir(s)": [2.49, 2.49, 2.79], "C10–Ir(s)": [2.5], "O12–Ir(s)": [2.09, 2.09]}, "own_bonds_Å": {"Ir1–C2": 2.19, "Ir1–C4": 2.25, "C2–C4": 1.43, "Ir1–C6": 2.25, "C4–C6": 1.44, "Ir1–C8": 2.19, "C6–C8": 1.43, "Ir1–C10": 2.16, "C2–C10": 1.47, "C8–C10": 1.47, "H11–O12": 1.19}, "bader_charge_e": -0.42, "bader_charges_e": {"Ir1": 0.27, "C2": -0.08, "C4": -0.09, "C6": -0.09, "C8": -0.08, "C10": -0.27, "O12": -0.87}, "work_function_eV": {"clean": 5.75, "with_it": 4.65}, "d_band_centre_of_the_bonded_atoms_when_clean_eV": -2.13, "largest_move_of_a_slab_atom_Å": 0.11, "wavenumbers_cm-1": "1234i 57 73 80 100 139 158 282 301 316 329 451 495 539 604 790 791 801 818 870 880 973 1009 1036 1080 1107 1196 1242 1259 1313 1364 1369 3115 3117 3142 3153", "structure_Å": "Ir1 0.00 0.00 2.02; C2 1.16 -1.45 3.18; H3 2.20 -1.69 2.95; C4 0.72 -0.45 4.10; H5 1.36 0.21 4.68; C6 -0.72 -0.44 4.10; H7 -1.36 0.21 4.68; C8 -1.16 -1.45 3.18; H9 -2.20 -1.68 2.95; C10 0.00 -2.09 2.55; H11 0.00 -3.43 2.09; O12 0.00 -4.54 1.64; Ir(s) 0.00 -1.98 0.06; Ir(s) -1.46 0.37 0.03; Ir(s) 1.47 0.35 0.04; Ir(s) -1.36 -4.37 0.07; Ir(s) 1.36 -4.38 0.07"}}, "doubts": ["Some of these results are doubtful; see the notes after them."], "notes_on_the_results": {"doubts": ["Ir(cyclo[CCHCHCHCH])* has a ring that lies on the slab, and holds its Ir by only one carbon, so it's well on the way to splitting."]}, "run_times": ["a search for a fragment's poses with the learned potential PET-MAD (107 atoms): 522 s on 16 vCPUs (AMD EPYC).", "a search for a step's saddles with the learned potential PET-MAD (108 atoms): 1,605 s on 16 vCPUs (AMD EPYC).", "rev-vdW-DF2 search for a saddle and its ends in our DFT code, with the learned potential PET-MAD choosing the steps, 2 runs (108 atoms): 1,165 to 2,098 s each on 16 vCPUs (AMD EPYC).", "rev-vdW-DF2 relaxation of a slab in our DFT code (96 atoms): 58 s on 16 vCPUs (AMD EPYC).", "rev-vdW-DF2 single point on a slab in our DFT code, with a search for lower electronic states, 3 runs (96 to 108 atoms): 37 to 502 s each on 16 vCPUs (AMD EPYC).", "r²SCAN+rVV10 single point on a slab in our DFT code, with a search for lower electronic states, 2 runs (96 to 108 atoms): 276 to 409 s each on 16 vCPUs (AMD EPYC).", "optB88-vdW single point on a slab in our DFT code, with a search for lower electronic states, 2 runs (96 to 108 atoms): 70 to 82 s each on 16 vCPUs (AMD EPYC).", "RPBE single point on a slab in our DFT code, with a search for lower electronic states, 2 runs (96 to 108 atoms): 52 to 90 s each on 16 vCPUs (AMD EPYC).", "searches for saddles and their ends with a learned potential, and not DFT (108 atoms): 9 s on one shared H100.", "rev-vdW-DF2 force constants of an adsorbate by finite differences in our DFT code, 2 runs (108 atoms): 998 to 1,388 s each on 16 vCPUs (AMD EPYC)."]}